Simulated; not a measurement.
{"material": "a (110) superlattice of rutile TiO₂ and HfO₂, with 1 and 3 planes of cations in turn, stress-free", "wanted": "its permittivity, soft modes and gap, as a capacitor's dielectric", "series": ["a (110) superlattice of rutile TiO₂ and another oxide, with 1 and 3 planes of cations in turn, stress-free: that oxide changes", "a (110) superlattice of rutile TiO₂ and HfO₂, stress-free: the number of planes of each changes", "a (hkl) superlattice of rutile TiO₂ and HfO₂, with 1 and 3 planes of cations in turn, stress-free: the layers' plane changes"], "method": "Plane-wave PAW DFT in VASP 6.6.1 (a patched build, r10), at 0 K and without spin, in a neutral periodic cell, Ti₄Hf₁₂O₃₂. It has a cutoff of 600 eV, mostly the GW potentials, a correction for Pulay stress, and 6 k-points, moved a quarter of a step off Γ. The learned potential PET-MAD searched for distortions from 34 shaken starts, and PBEsol relaxed its lowest 3 minima and went on from the lowest. Each functional relaxed the atoms and the lattice itself, and went on downhill wherever a vibration at Γ was unstable, alone or with a strain, whose stiffness was taken from the learned potential. So only distortions with this cell's period were tried. Force constants are by central differences: along all 141 directions in PBEsol, and along the soft and polar ones (23 in r²SCAN+rVV10 and 27 in the LDA) in the others, with PBEsol's between the rest. Optical permittivities and Born charges are by perturbation theory, which VASP doesn't have for meta-GGAs. So each permittivity that is labelled r²SCAN+rVV10 has that functional's structure and forces, but PBEsol's optical part and Born charges on that structure. For fields of 1 MV/cm, the atoms are relaxed at fixed strain under the field's forces on their zero-field Born charges, with the symmetry that the field leaves. Gaps are on a finer mesh through Γ. A hybrid's is for the r²SCAN+rVV10 structure, as PBEsol's gap there plus the hybrid's change from it on a coarse mesh. The dielectric-dependent hybrid is PBE0 with its share of exact exchange set to 1 over PBEsol's mean optical permittivity there.", "definitions": "Permittivities are relative and at fixed strain, for one domain with classical ions at 0 K, and have no part from moving walls, hopping defects or carriers. a, b and c are the conventional axes of the ideal rutile structure, as this cell deforms them. Where it shears them, values along a, b and c are along the three perpendicular directions that lie nearest to them. A mean is a third of the trace. A numerical range is for every force constant being 0.1 eV/Å² stiffer or softer, and a permittivity is given as over a value where a direction that carries a dipole is too flat to resolve. The permittivity between two fields is the change in electric displacement over the change in field, each applied to the relaxed cell. An axis's soft mode is the lowest transverse vibration that gives at least a tenth of the ions' permittivity along it, or else the one that gives most. Where several give about a tenth, a slight change in the forces can change which that is. A negative frequency is an imaginary one. A polar distortion is one that allows a polarisation which the ions on their ideal sites wouldn't, and may be only a dopant's off-centring. Shifts are from the nearest ideal sites, less the anions' mean shift. Their polarisation has no part from the electrons, and includes that of the atoms that move around a dopant or vacancy, which isn't ferroelectricity. Space groups hold within 0.012 Å, and coordinations are Hoppe's effective ones. A cell's framework is the bonds of the cations on Ti's sites, up to 1.3 times each one's mean length. The cell counts as its phase while it keeps most of the ideal framework's bonds, gains few others, and keeps roughly its shape, so it may be tilted, distorted, or rebuilt around a dopant.", "known_errors": ["Against measurements, where the first method is judged by marks that were set beforehand. In these checks alone, a cell with any polar distortion counts as having a 1/ε of 0, since none of the measured crystals is ferroelectric.", "1/ε of rutile, anatase, SnO₂ and GeO₂ at room temperature, in r²SCAN+rVV10, PBEsol and the LDA: 7 values are off by a mean 27%, 31% and 21%, or with signs −23%, −31% and −19% (mark 20%). That misses.", "1/ε of rutile, titanates and BaZrO₃ under 50 K, in r²SCAN+rVV10, PBEsol and the LDA: 6 values are off by a mean 32%, 49% and 31%, or with signs −27%, −49% and −2.7% (mark 20%). That misses.", "1/ε between undoped oxides or their axes, in r²SCAN+rVV10, PBEsol and the LDA: 20 changes are off by 23%, 24% and 26% of their mean size (mark 50%); the sign is right in 20, 20 and 20 of 20 (mark 80%). That passes. Scored again afterwards, with each polar cell's own permittivity: 20 changes are off by 24%, 26% and 26% of their mean size; the sign is right in 20, 19 and 20 of 20.", "SrTiO₃'s permittivity between ±1 MV/cm at room temperature, from a fit that is probably extrapolated, and which of two directions in rutile a field lowers more, in r²SCAN+rVV10, PBEsol and the LDA: 1 value is off by 39%, 54% and 17%, or with signs 39%, 54% and 17% (mark 30%); the sign is right in 1, 1 and 1 of 1 (mark 100%). That misses.", "Undoped oxides' soft modes at room temperature, in r²SCAN+rVV10, PBEsol and the LDA: 11 values are off by a mean 17%, 27% and 15%, or with signs −14%, −27% and −9% (mark 15%). That misses.", "Undoped oxides' lattice constants at room temperature, in r²SCAN+rVV10, PBEsol and the LDA: 12 values are off by a mean 0.2%, 0.3% and 1.2%, or with signs −0.2%, −0.3% and −1.2% (mark 0.5%). That passes.", "Undoped oxides' optical permittivity, which for the first method is PBEsol's on its structure, in r²SCAN+rVV10, PBEsol and the LDA: 7 values are off by a mean 15%, 16% and 15%, or with signs 15%, 16% and 15% (mark 10%). That misses.", "Undoped oxides' gaps, mostly optical ones, in HSE06, the dielectric-dependent hybrid, r²SCAN+rVV10, PBEsol and the LDA: 18 values are off by a mean 8%, 6%, 29%, 42% and 40%, or with signs −2.6%, 3.0%, −29%, −42% and −40% (mark 10%); 11 changes are off by 38%, 20%, 38%, 48% and 43% of their mean size (mark 50%); the sign is right in 10, 11, 10, 9 and 10 of 11 (mark 80%). That passes.", "No superlattice has a check against measurements.", "Undoped rutile TiO₂ is much too soft here. Its permittivity in r²SCAN+rVV10 is about 270 along a and 440 along c, against a measured 90 and 167 at room temperature, and 115 and 251 at 4 K (Samara and Peercy). So it probably turns polar too readily with strain or dopants. In PBEsol even the stress-free crystal distorts, by its vibration at (½, ½, ¼), which the real one doesn't.", "A ferroelectric cell's permittivity is that of one frozen domain. So a dopant or strain that makes it more polar can lower it here, and yet raise it at room temperature, by bringing the Curie point nearer. No such permittivity has a check against measurements.", "A finer k-mesh moved a soft mode's force constant by up to 0.1 eV/Å² in rutile, anatase and SrTiO₃, which is about 3% of a permittivity of 100, and 30% of one of 1,000. Equivalent axes can differ by as much. Four cases were repeated whole on finer meshes, which moved their gaps by under 1%.", "In the first 63 repeats in Quantum ESPRESSO, with other potentials, PBEsol's 1/ε differed by a median 3%. Soft crystals differed more: KTaO₃'s permittivity was about 330 here and 2,500 there, and BaO's 109 and 75.", "The learned potential slightly favours polar forms. Of the first 135 cells that were searched again from another seed, two ended lower, by 1 and 4 meV per formula unit. "], "doubts": ["Some of these results are doubtful; see the notes after them."], "static_permittivity_normal_to_the_layers": {"r²SCAN+rVV10": 29.5, "PBEsol": 32.3, "LDA": 31.3}, "static_permittivity_along_a_b_c": {"r²SCAN+rVV10": [29.2, 29.2, 31.9], "PBEsol": [31.2, 31.2, 31.6], "LDA": [30.4, 30.4, 44.5]}, "mean_static_permittivity": {"r²SCAN+rVV10": 30.1, "PBEsol": 31.3, "LDA": 35.1}, "principal_static_permittivities": {"r²SCAN+rVV10": [28.2, 29.5, 32.6], "PBEsol": [29.5, 32.2, 32.3], "LDA": [28.8, 31.3, 45.1]}, "optical_permittivity_along_a_b_c": {"PBEsol on the r²SCAN+rVV10 structure": [4.93, 4.93, 5.54], "PBEsol": [4.91, 4.91, 5.5], "LDA": [4.97, 4.97, 5.64]}, "normal to the layers": {"static_permittivity's_numerical_range": {"r²SCAN+rVV10": [29.2, 29.9], "PBEsol": [31.8, 32.8], "LDA": [30.9, 31.8]}, "permittivity_between_fields_of_±1_MV_per_cm": {"r²SCAN+rVV10": 29.4, "PBEsol": 32.3, "LDA": 31.3}, "polarisation_gained_in_each_field_uC_per_cm2": {"r²SCAN+rVV10": [2.52, 2.52], "PBEsol": [2.77, 2.77], "LDA": [2.69, 2.69]}, "energy_stored_in_each_field_J_per_cm3": {"r²SCAN+rVV10": [1.26, 1.26], "PBEsol": [1.38, 1.38], "LDA": [1.34, 1.34]}}, "soft_mode_along_a_b_c_per_cm": {"r²SCAN+rVV10": [206, 206, 253], "PBEsol": [193, 193, 246], "LDA": [197, 197, 84]}, "its_share_of_the_ions'_permittivity": {"r²SCAN+rVV10": [0.36, 0.36, 0.33], "PBEsol": [0.25, 0.25, 0.18], "LDA": [0.38, 0.38, 0.14]}, "the_cell's_lowest_and_highest_optical_vibration_per_cm": {"PBEsol": [40, 809]}, "gap_eV": {"r²SCAN+rVV10": 2.97, "PBEsol": 2.62, "LDA": 2.56, "HSE06": 4.19, "dielectric-dependent hybrid": 4.41}, "dielectric-dependent_hybrid's_share_of_exact_exchange": 0.195, "space_group": {"r²SCAN+rVV10": "Pm, with a polar distortion", "PBEsol": "Pm, with a polar distortion", "LDA": "Pm, with a polar distortion"}, "a_b_c_A": {"r²SCAN+rVV10": [4.778, 4.778, 3.172], "PBEsol": [4.787, 4.787, 3.169], "LDA": [4.749, 4.749, 3.146]}, "angles_deg": {"r²SCAN+rVV10": [89.8, 90.2, 90.7], "PBEsol": [89.7, 90.3, 90.7], "LDA": [89.7, 90.3, 90.7]}, "volume_per_formula_unit_A3": {"r²SCAN+rVV10": 36.21, "PBEsol": 36.3, "LDA": 35.46}, "mean_polar_shift_of_Ti_along_a_b_c_A": {"r²SCAN+rVV10": [-0.129, 0.129, 0.038], "PBEsol": [-0.128, 0.128, 0.036], "LDA": [-0.134, 0.134, 0.063]}, "polarisation_of_the_ions'_shifts_by_formal_charges_uC_per_cm2": {"r²SCAN+rVV10": 8.7, "PBEsol": 8.9, "LDA": 9.4}, "what_explains_them_in_r²SCAN+rVV10": {"by_element": {"Ti": {"mean_bond_A": 1.93, "shortest_bond_A": 1.793, "coordination": 4.6, "largest_shift_A": 0.28, "mean_PBEsol_born_charge_along_a_b_c_e": [4.9, 4.9, 6.08]}, "Hf": {"mean_bond_A": 2.075, "shortest_bond_A": 2.066, "coordination": 6.0, "largest_shift_A": 0.08, "mean_PBEsol_born_charge_along_a_b_c_e": [5.55, 5.55, 6.23]}, "O": {"largest_shift_A": 0.12, "mean_PBEsol_born_charge_along_a_b_c_e": [-2.7, -2.7, -3.1]}}, "framework's_bonds": {"ideal": 96, "lost": 0, "new": 0}, "valence_edge": {"over_the_mean_potential_at_the_oxygen_cores_eV": 122.32, "elements'_shares": {"O": 0.99}}, "conduction_edge": {"over_the_mean_potential_at_the_oxygen_cores_eV": 125.29, "elements'_shares": {"Ti": 0.9, "O": 0.08}}}, "changes": {"from": "rutile TiO₂, stress-free", "1000 over the mean static permittivity": {"r²SCAN+rVV10": 30.1, "PBEsol": 29.9, "LDA": 24.4, "methods_agree_on_the_sign": "yes"}, "the gap, in eV": {"r²SCAN+rVV10": 0.76, "PBEsol": 0.75, "LDA": 0.72, "HSE06": 0.79, "dielectric-dependent hybrid": 1.41, "methods_agree_on_the_sign": "yes"}}, "r²SCAN+rVV10_structure": {"cell_A": [[-0.013, 0.013, 6.345], [4.806, -4.806, -0.02], [9.499, 9.499, 0.0]], "fractional_positions": {"Ti": "0.2246 0.4712 0.0000; 0.7246 0.4712 0.0000; 0.0357 0.9798 0.0000; 0.5357 0.9798 0.0000", "Hf": "0.2513 0.0022 0.2442; 0.7513 0.0022 0.2442; 0.9998 0.5023 0.2457; 0.2502 0.5018 0.5000; 0.4998 0.5023 0.2457; 0.7502 0.5018 0.5000; 0.0006 0.0019 0.5000; 0.2513 0.0022 0.7558; 0.5006 0.0019 0.5000; 0.7513 0.0022 0.7558; 0.9998 0.5023 0.7543; 0.4998 0.5023 0.7543", "O": "0.9979 0.4988 0.0914; 0.2314 0.2022 0.0000; 0.2550 0.8147 0.0000; 0.4979 0.4988 0.0914; 0.7314 0.2022 0.0000; 0.7550 0.8147 0.0000; 0.0008 0.0012 0.1437; 0.0009 0.0020 0.3443; 0.2491 0.3061 0.2459; 0.5008 0.0012 0.1437; 0.5009 0.0020 0.3443; 0.7491 0.3061 0.2459; 0.2508 0.6980 0.2457; 0.7508 0.6980 0.2457; 0.0002 0.5018 0.4005; 0.0002 0.5018 0.5995; 0.2514 0.1974 0.5000; 0.2497 0.8064 0.5000; 0.5002 0.5018 0.4005; 0.5002 0.5018 0.5995; 0.7514 0.1974 0.5000; 0.7497 0.8064 0.5000; 0.0009 0.0020 0.6557; 0.0008 0.0012 0.8563; 0.2491 0.3061 0.7541; 0.5009 0.0020 0.6557; 0.5008 0.0012 0.8563; 0.7491 0.3061 0.7541; 0.2508 0.6980 0.7543; 0.7508 0.6980 0.7543; 0.9979 0.4988 0.9086; 0.4979 0.4988 0.9086"}}, "notes_on_the_results": {"doubts": ["In r²SCAN+rVV10, PBEsol and the LDA the cell is polar, so its permittivity may be a frozen ferroelectric's, and far from that at room temperature."]}, "run_times": ["a search with the learned potential PET-MAD (48 atoms): 254 s on 16 vCPUs (AMD EPYC).", "PBEsol relaxation in VASP, 5 runs (48 atoms): 369 to 1,221 s each on 32 vCPUs (AMD EPYC, Intel Xeon).", "PBEsol forces on displaced atoms in VASP, 6 runs (48 atoms): 1,362 to 3,223 s each on 32 vCPUs (AMD EPYC, Intel Xeon).", "r²SCAN+rVV10 relaxation in VASP (48 atoms): 1,444 s on 32 vCPUs (AMD EPYC).", "PBEsol permittivity and Born charges by perturbation theory in VASP, 2 runs (48 atoms): 2,401 to 2,989 s each on 32 vCPUs (AMD EPYC, Intel Xeon).", "r²SCAN+rVV10 forces on displaced atoms in VASP, 5 runs (48 atoms): 831 to 1,513 s each on 32 vCPUs (AMD EPYC, Intel Xeon).", "r²SCAN+rVV10 relaxation under constant forces in VASP (48 atoms): 1,495 s on 32 vCPUs (AMD EPYC).", "r²SCAN+rVV10 levels on a fine mesh in VASP (48 atoms): 1,000 s on 32 vCPUs (AMD EPYC).", "PBEsol relaxation under constant forces in VASP (48 atoms): 686 s on 32 vCPUs (AMD EPYC).", "PBEsol levels on a fine mesh in VASP, 2 runs (48 atoms): 535 to 644 s each on 32 vCPUs (AMD EPYC).", "LDA relaxation in VASP, 2 runs (48 atoms): 234 to 1,279 s each on 32 vCPUs (AMD EPYC).", "LDA forces on displaced atoms in VASP, 3 runs (48 atoms): 1,140 to 1,417 s each on 32 vCPUs (AMD EPYC).", "LDA permittivity and Born charges by perturbation theory in VASP (48 atoms): 1,836 s on 32 vCPUs (AMD EPYC).", "LDA relaxation under constant forces in VASP (48 atoms): 797 s on 32 vCPUs (AMD EPYC).", "LDA levels on a fine mesh in VASP (48 atoms): 792 s on 32 vCPUs (AMD EPYC).", "HSE06 single point in VASP (48 atoms): 1,604 s on 32 vCPUs (AMD EPYC).", "dielectric-dependent hybrid single point in VASP (48 atoms): 2,200 s on 32 vCPUs (AMD EPYC)."]}